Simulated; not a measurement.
{"material": "amorphous SiO₂/largely crystalline HfO₂ with an oxide layer of 50% Mg and 50% Sr, at 10.9×10¹⁴ cations/cm²", "family": "thinner and thicker dipole layers between amorphous silica and largely crystalline hafnia", "design": {"dopant": "Mg", "codopant": "Sr", "share": 50, "cations": 12}, "added_cations_1e14_per_cm2": {"Mg": 5.44, "Sr": 5.44}, "method": "Learned potentials made this structure. NEP89 quenched the two films, and PET-MAD relaxed them, and then, with every mass set to 25 u, melted the middle of the stack at 5000 K, held it at 3200 K for 4.5 ps, cooled it to 1400 K in 9 ps and then to 100 K, and relaxed it. r²SCAN at 500 eV (PAW, Γ point, dipole correction) then relaxed it for up to 12 steps, towards 0.12 eV/Å. Atoms tagged 0 stayed where the potentials put them, and those tagged 2 moved as one body. The undoped stacks' and crystalline oxides' values were calculated beforehand in the DFT code, with the same PAW files. A threshold shift is the vacuum step of a blank, which is the same stack with a layer of HfO₂, less this stack's. The blank's layer has as many cations as this one. What HSE06 adds to the blank is taken from a blank with eight. No cell was tested for whether bonds still join the silica to the hafnia.", "check_against_measurements": "At this dose the method failed its check. With La, Al and Y, mean shifts from the blank were 0.37 V off, where predicting no shift gives 0.29, though the three came out in the measured order. From the stack with no layer, which wasn't the check's zero, they were 0.20 V off. The measured values were interpolated or scaled from other doses, and the other elements and quantities are unchecked at this one. Measured with Mg alone, in other stacks: −0.2 V (Ritzenthaler et al., ICICDT 2015) and −0.5 V (Sato et al., VLSI Symposium 2008), both at unknown doses. Measured with Sr alone, in other stacks: the most negative of five caps of unknown dose (Kirsch et al., Applied Physics Letters, 2008), whose shifts were 0.25 to 0.6 V in size (Sivasubramani et al., VLSI Symposium 2007).", "limits": "There is no silicon channel, gate metal or fixed charge, and the layer was put at the interface by hand. The potentials have no explicit long-range electrostatics. PET-MAD's energies favour large dipoles more than r²SCAN's do, so it probably exaggerates differences between layers. The slab's free faces can set its gap. The melt's height is fixed by an assumed volume for each oxide, which the added thickness mostly repeats.", "note": "This is one small glass. Its step scatters from glass to glass by 0.6 to 1.2 V, depending on the layer, so only the mean of many is a prediction. A state's shares are as the DFT code divides it among the atoms, and another division would give other shares.", "zero_of_the_shifts": "The blank only adds HfO₂ to HfO₂, which should shift nothing, yet its vacuum step lies 0.41 ± 0.05 V from that of the stack with no layer, for an unknown cause. So the zero of these shifts is unsure by about that much, and those from the blank were mostly more negative than the measured ones.", "threshold_shift_of_all_cells_V": {"mean": -1.234, "standard_error": 0.091, "cells": 128, "mean_from_the_stack_with_no_layer": -0.824}, "r2SCAN": {"vacuum_step_hafnia_less_silica_eV": 0.549, "slab_gap_eV": 3.038, "highest_filled_state_shares": {"O": 0.95, "Si": 0.0, "Hf": 0.05, "Mg": 0.0, "Sr": 0.0}, "lowest_empty_state_shares": {"O": 0.63, "Si": 0.14, "Hf": 0.01, "Mg": 0.05, "Sr": 0.17}, "threshold_shift_V": -2.44, "largest_force_left_eV_per_angstrom": 0.084, "dopants": {"Mg": {"effective_coordination_number": 4.14, "oxygen_bond_angstrom": 2.01, "share_of_its_oxygens_on_Si": 0.57, "share_of_its_oxygens_on_Hf": 0.38}, "Sr": {"effective_coordination_number": 4.39, "oxygen_bond_angstrom": 2.474, "share_of_its_oxygens_on_Si": 0.35, "share_of_its_oxygens_on_Hf": 0.65}}, "Si_O_Si_bridges": 41, "oxygens_on_one_Si": 14, "O_O_bonds": 0}, "structure_from_the_learned_potentials": {"cell_angstrom": [10.5, 10.5, 30.0], "elements": "O Si O O O O O O Si Si O O O Si O O O Si O O Si O O O Si Si O Si Si Si Si O O O O O O Si Si O Si O Si O O O O O Si Si O O O Si O O O Si O O Si O Si O O Si Si O O O O O Hf O O O Hf O O O O O O O O O Hf O Hf O O O O O O O Hf O O O O O Hf O Hf O O O Hf O Hf Hf Hf O O O Hf O Hf Hf O O O Hf Hf O Hf O Hf O O Hf O O O Hf O Hf Hf Hf O Hf O O O O Mg O Mg O Sr O O Mg O Sr Mg Mg Mg Sr Sr O O Sr O O O Sr", "tags": "110000110001111101010001101100011000100010010101110001001001010101101000212111222211222212122122111221111212222212121111211221222122111112122111111111111111111111111111", "positions_angstrom": [[1.076, 0.942, 13.039], [0.884, 1.036, 9.554], [7.84, 9.416, 5.919], [8.157, 5.403, 7.708], [1.144, 0.239, 6.166], [3.814, 4.537, 5.906], [6.932, 9.053, 10.756], [6.652, 0.912, 10.02], [5.002, 1.686, 6.441], [2.759, 5.348, 6.869], [5.724, 2.92, 5.695], [3.898, 0.614, 11.857], [3.677, 5.878, 12.446], [5.207, 5.936, 11.901], [8.153, 6.969, 11.78], [4.449, 9.693, 9.908], [7.448, 3.324, 9.217], [1.072, 2.329, 12.257], [1.737, 1.59, 8.288], [2.965, 8.627, 11.857], [8.158, 5.497, 6.081], [0.932, 2.723, 5.968], [3.029, 6.828, 6.287], [9.132, 5.293, 9.989], [9.479, 6.693, 10.828], [9.995, 9.21, 8.971], [9.814, 8.216, 10.252], [3.565, 4.33, 16.324], [6.322, 9.556, 6.485], [4.019, 7.942, 6.903], [8.679, 4.283, 8.758], [5.296, 5.713, 10.278], [0.036, 3.392, 12.856], [1.177, 5.092, 6.768], [6.14, 9.698, 8.103], [0.122, 8.522, 5.923], [3.317, 5.74, 17.172], [4.744, 5.787, 8.765], [5.435, 4.437, 6.15], [9.903, 0.354, 9.021], [7.098, 8.17, 12.112], [5.652, 0.36, 5.825], [0.051, 3.935, 6.546], [5.053, 2.578, 13.153], [9.838, 3.474, 7.94], [4.974, 2.769, 10.488], [8.956, 8.503, 7.959], [1.853, 10.429, 10.273], [3.234, 9.936, 10.967], [6.114, 2.311, 9.388], [4.578, 7.365, 8.34], [5.369, 8.294, 6.071], [9.338, 4.465, 5.592], [7.471, 8.536, 15.224], [8.583, 6.984, 5.68], [2.973, 9.179, 6.812], [0.576, 2.155, 10.654], [1.333, 9.26, 6.769], [5.412, 1.902, 7.986], [2.699, 2.939, 12.111], [9.041, 8.372, 6.337], [5.6, 7.511, 12.307], [1.845, 1.586, 6.668], [7.461, 8.878, 13.531], [5.596, 4.886, 7.712], [4.18, 2.2, 11.878], [6.034, 9.925, 9.698], [3.397, 1.702, 6.258], [0.236, 6.342, 11.725], [3.217, 5.222, 8.452], [0.969, 8.95, 8.326], [6.674, 5.241, 5.451], [6.475, 7.791, 24.122], [1.333, 2.537, 20.624], [10.431, 6.052, 24.496], [1.677, 7.756, 18.886], [8.031, 6.015, 19.247], [9.32, 2.589, 20.926], [2.373, 9.549, 24.543], [5.178, 9.54, 24.492], [2.692, 4.293, 22.719], [10.472, 4.304, 22.533], [4.037, 9.54, 20.837], [6.53, 9.569, 20.331], [2.374, 6.043, 24.537], [7.948, 0.794, 22.732], [6.474, 0.792, 24.119], [7.62, 9.545, 24.549], [0.241, 4.288, 20.437], [10.478, 0.796, 22.536], [0.451, 6.088, 16.269], [10.424, 2.556, 24.487], [2.697, 0.794, 22.728], [1.368, 9.529, 20.653], [5.228, 7.786, 22.534], [7.95, 7.798, 22.738], [2.778, 9.538, 19.233], [1.328, 6.018, 20.668], [6.723, 1.268, 18.564], [5.221, 4.29, 22.526], [2.368, 2.548, 24.538], [6.716, 7.414, 18.532], [5.504, 0.8, 20.341], [9.404, 9.539, 20.786], [2.838, 2.514, 19.201], [10.48, 7.81, 22.543], [1.803, 7.353, 13.894], [7.944, 4.3, 22.726], [3.812, 6.043, 23.009], [7.615, 2.545, 24.538], [9.062, 6.048, 23.022], [1.224, 4.297, 24.116], [2.825, 6.002, 19.238], [5.227, 0.787, 22.531], [5.036, 4.225, 15.621], [5.177, 6.036, 24.488], [5.506, 7.843, 20.301], [1.607, 4.277, 18.838], [0.172, 7.82, 20.403], [2.258, 7.07, 15.818], [5.173, 2.544, 24.485], [1.37, 8.735, 16.331], [4.198, 7.977, 18.687], [1.23, 7.798, 24.126], [1.224, 0.797, 24.121], [4.084, 6.173, 20.825], [3.813, 9.544, 23.015], [7.62, 6.041, 24.547], [9.057, 2.549, 23.013], [4.067, 2.414, 20.853], [10.43, 9.556, 24.507], [3.808, 2.544, 23.008], [4.15, 0.726, 18.766], [9.029, 8.692, 15.684], [6.624, 6.088, 20.711], [8.069, 2.61, 19.315], [9.405, 4.281, 18.831], [6.47, 4.293, 24.114], [0.17, 0.77, 20.357], [9.066, 9.549, 23.027], [2.698, 7.796, 22.731], [5.539, 4.304, 20.463], [1.664, 0.767, 18.839], [9.298, 6.046, 20.874], [6.908, 4.306, 18.866], [3.17, 2.908, 17.05], [10.262, 7.762, 16.969], [4.108, 4.256, 19.128], [3.893, 7.882, 13.496], [6.088, 5.015, 12.853], [5.279, 1.381, 16.659], [9.452, 1.189, 18.766], [6.878, 7.043, 15.486], [3.956, 4.173, 13.693], [6.521, 9.519, 16.138], [0.503, 9.544, 14.22], [5.441, 7.772, 16.893], [2.004, 6.906, 11.993], [6.664, 5.19, 14.922], [10.315, 5.45, 13.982], [7.879, 3.246, 12.691], [9.453, 7.521, 18.724], [8.322, 4.26, 14.671], [8.043, 9.646, 18.445], [4.108, 7.791, 15.394], [2.539, 4.588, 15.056], [6.622, 2.539, 20.766], [0.345, 3.809, 16.852]]}, "structure_after_r2SCAN": {"cell_angstrom": [10.5, 10.5, 30.0], "elements": "O Si O O O O O O Si Si O O O Si O O O Si O O Si O O O Si Si O Si Si Si Si O O O O O O Si Si O Si O Si O O O O O Si Si O O O Si O O O Si O O Si O Si O O Si Si O O O O O Hf O O O Hf O O O O O O O O O Hf O Hf O O O O O O O Hf O O O O O Hf O Hf O O O Hf O Hf Hf Hf O O O Hf O Hf Hf O O O Hf Hf O Hf O Hf O O Hf O O O Hf O Hf Hf Hf O Hf O O O O Mg O Mg O Sr O O Mg O Sr Mg Mg Mg Sr Sr O O Sr O O O Sr", "tags": "110000110001111101010001101100011000100010010101110001001001010101101000212111222211222212122122111221111212222212121111211221222122111112122111111111111111111111111111", "positions_angstrom": [[0.96, 1.158, 12.995], [0.849, 1.083, 9.548], [7.84, 9.416, 5.919], [8.157, 5.403, 7.708], [1.144, 0.239, 6.166], [3.814, 4.537, 5.906], [6.992, 9.026, 10.633], [6.697, 0.935, 10.009], [5.002, 1.686, 6.441], [2.759, 5.348, 6.869], [5.724, 2.92, 5.695], [3.831, 0.655, 11.881], [3.786, 5.937, 12.354], [5.328, 5.956, 11.851], [8.296, 7.012, 11.817], [4.468, 9.855, 9.852], [7.448, 3.324, 9.217], [1.005, 2.512, 12.169], [1.737, 1.59, 8.288], [3.048, 8.623, 11.654], [8.158, 5.497, 6.081], [0.932, 2.723, 5.968], [3.029, 6.828, 6.287], [9.095, 5.316, 9.963], [9.542, 6.693, 10.764], [9.995, 9.21, 8.971], [9.82, 8.246, 10.25], [3.435, 4.521, 16.095], [6.322, 9.556, 6.485], [4.019, 7.942, 6.903], [8.679, 4.283, 8.758], [5.38, 5.714, 10.231], [-0.019, 3.61, 12.727], [1.177, 5.092, 6.768], [6.14, 9.698, 8.103], [0.122, 8.522, 5.923], [3.205, 5.943, 16.894], [4.744, 5.787, 8.765], [5.435, 4.437, 6.15], [9.903, 0.354, 9.021], [7.195, 8.214, 12.026], [5.652, 0.36, 5.825], [0.051, 3.935, 6.546], [4.953, 2.646, 13.131], [9.838, 3.474, 7.94], [4.95, 2.76, 10.459], [8.956, 8.503, 7.959], [1.822, 10.493, 10.276], [3.238, 10.011, 10.9], [6.115, 2.321, 9.39], [4.578, 7.365, 8.34], [5.369, 8.294, 6.071], [9.338, 4.465, 5.592], [7.481, 8.699, 15.042], [8.583, 6.984, 5.68], [2.973, 9.179, 6.812], [0.501, 2.247, 10.579], [1.333, 9.26, 6.769], [5.412, 1.902, 7.986], [2.643, 3.025, 11.965], [9.041, 8.372, 6.337], [5.718, 7.529, 12.228], [1.845, 1.586, 6.668], [7.538, 9.069, 13.347], [5.596, 4.886, 7.712], [4.111, 2.248, 11.844], [6.066, 9.965, 9.678], [3.397, 1.702, 6.258], [0.374, 6.293, 11.495], [3.217, 5.222, 8.452], [0.969, 8.95, 8.326], [6.674, 5.241, 5.451], [6.289, 8.03, 23.764], [1.143, 2.769, 20.285], [10.245, 6.291, 24.138], [1.44, 7.959, 18.489], [7.842, 6.256, 18.927], [9.126, 2.831, 20.554], [2.187, 9.788, 24.185], [4.992, 9.779, 24.134], [2.506, 4.532, 22.361], [10.286, 4.543, 22.174], [3.843, 9.763, 20.477], [6.338, 9.807, 19.995], [2.188, 6.282, 24.179], [7.762, 1.033, 22.374], [6.288, 1.03, 23.761], [7.434, 9.784, 24.191], [0.041, 4.517, 20.088], [10.292, 1.034, 22.178], [0.392, 6.353, 16.008], [10.238, 2.795, 24.128], [2.512, 1.032, 22.37], [1.185, 9.752, 20.275], [5.042, 8.024, 22.176], [7.764, 8.037, 22.38], [2.589, 9.764, 18.861], [1.141, 6.245, 20.332], [6.526, 1.498, 18.206], [5.035, 4.529, 22.168], [2.182, 2.786, 24.18], [6.539, 7.664, 18.22], [5.314, 1.032, 19.998], [9.219, 9.795, 20.423], [2.638, 2.728, 18.875], [10.294, 8.048, 22.185], [1.746, 7.512, 13.658], [7.758, 4.538, 22.368], [3.626, 6.281, 22.651], [7.429, 2.784, 24.18], [8.876, 6.287, 22.664], [1.038, 4.536, 23.758], [2.619, 6.213, 18.928], [5.041, 1.026, 22.173], [4.936, 4.429, 15.424], [4.991, 6.275, 24.13], [5.309, 8.085, 19.972], [1.404, 4.494, 18.481], [-0.015, 8.053, 20.081], [2.212, 7.284, 15.581], [4.987, 2.782, 24.127], [1.406, 9.004, 16.059], [4.003, 8.213, 18.331], [1.044, 8.037, 23.768], [1.038, 1.036, 23.762], [3.899, 6.42, 20.474], [3.627, 9.783, 22.656], [7.434, 6.28, 24.189], [8.872, 2.788, 22.654], [3.883, 2.626, 20.494], [10.244, 9.795, 24.149], [3.622, 2.783, 22.65], [3.956, 0.922, 18.416], [9.018, 8.89, 15.528], [6.44, 6.324, 20.379], [7.862, 2.857, 18.952], [9.196, 4.537, 18.482], [6.284, 4.531, 23.756], [-0.021, 1.01, 19.999], [8.88, 9.787, 22.668], [2.512, 8.035, 22.373], [5.357, 4.542, 20.117], [1.462, 0.996, 18.481], [9.116, 6.269, 20.531], [6.701, 4.561, 18.501], [3.042, 3.084, 16.756], [10.33, 8.022, 16.854], [3.896, 4.484, 18.82], [3.958, 7.989, 13.292], [6.235, 5.028, 12.76], [5.071, 1.513, 16.335], [9.275, 1.461, 18.39], [6.906, 7.193, 15.217], [3.924, 4.289, 13.587], [6.465, 9.684, 15.855], [0.405, 9.693, 14.041], [5.347, 7.992, 16.647], [2.094, 6.91, 11.847], [6.676, 5.288, 14.882], [10.196, 5.745, 13.816], [7.975, 3.23, 12.785], [9.254, 7.766, 18.433], [8.367, 4.33, 14.748], [7.886, 9.883, 18.16], [4.087, 7.951, 15.15], [2.447, 4.77, 14.797], [6.438, 2.777, 20.405], [0.045, 4.002, 16.528]]}, "run_times": ["melt and quench of 2 cells with the learned potential PET-MAD, 64 runs (168 atoms): 3,238 to 5,884 s each on 4 vCPUs (AMD EPYC, Intel Xeon).", "r²SCAN relaxation, 128 runs (168 atoms): 125 to 979 s each on 16 vCPUs (AMD EPYC, Intel Xeon).", "HSE06 single point, 4 runs (168 atoms): 448 to 914 s each on 16 vCPUs (AMD EPYC, Intel Xeon)."]}